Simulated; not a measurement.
{"material": "amorphous SiO₂/largely crystalline HfO₂ with an oxide layer of 75% Al and 25% P", "family": "dipole layers between amorphous silica and largely crystalline hafnia", "design": {"dopant": "Al", "codopant": "P", "share": 25}, "added_cations_1e14_per_cm2": {"Al": 5.44, "P": 1.81}, "method": "Learned potentials made this structure. NEP89 quenched the two films, and PET-MAD relaxed them, and then, with every mass set to 25 u, melted the middle of the stack at 5000 K, held it at 3200 K for 4.5 ps, cooled it to 1400 K in 9 ps and then to 100 K, and relaxed it. r²SCAN at 500 eV (PAW, Γ point, dipole correction) then relaxed it for up to 12 steps, towards 0.12 eV/Å. Atoms tagged 0 stayed where the potentials put them, and those tagged 2 moved as one body. The undoped stacks' and crystalline oxides' values were calculated beforehand in the DFT code, with the same PAW files. A threshold shift is the vacuum step of a blank, which is the same stack with a layer of HfO₂, less this stack's. In trials with P alone, no chain of bonds joined the silica to the hafnia in 3 of 16 cells. The shift of such a cell is that of two separate faces with the oxide between them, and not of a bonded gate stack.", "check_against_measurements": "This method missed its check: for six elements, differences between mean shifts were 0.32 V off, where 0.25 was allowed and predicting no change gives 0.44. That supports a large change's direction, and not its size. The other quantities are unchecked. Measured with Al alone, in other stacks: +40 mV for each 10¹⁴/cm² (Suarez-Segovia et al., IEEE Electron Device Letters), and +0.12 V for 0.56 nm of its oxide (Zheng et al., IEEE Transactions on Electron Devices, 2022). No measured shift was compared for P.", "limits": "There is no silicon channel, gate metal or fixed charge, and the layer was put at the interface by hand. The potentials have no explicit long-range electrostatics. PET-MAD's energies favour large dipoles more than r²SCAN's do, so it probably exaggerates differences between layers. The slab's free faces can set its gap. The melt's height is fixed by an assumed volume for each oxide, which the added thickness mostly repeats.", "note": "This is one small glass. Its step scatters from glass to glass by 0.6 to 1.2 V, depending on the layer, so only the mean of many is a prediction. A state's shares are as the DFT code divides it among the atoms, and another division would give other shares.", "zero_of_the_shifts": "The blank only adds HfO₂ to HfO₂, which should shift nothing, yet its vacuum step lies 0.26 ± 0.05 V from that of the stack with no layer, for an unknown cause. So the zero of these shifts is unsure by about that much, and those from the blank were mostly more negative than the measured ones.", "threshold_shift_of_all_cells_V": {"mean": 0.041, "standard_error": 0.094, "cells": 127, "mean_from_the_stack_with_no_layer": 0.302}, "r2SCAN": {"vacuum_step_hafnia_less_silica_eV": -1.026, "slab_gap_eV": 4.38, "highest_filled_state_shares": {"O": 0.95, "Si": 0.0, "Hf": 0.05, "Al": 0.0, "P": 0.0}, "lowest_empty_state_shares": {"O": 0.39, "Si": 0.0, "Hf": 0.6, "Al": 0.01, "P": 0.0}, "threshold_shift_V": -0.592, "largest_force_left_eV_per_angstrom": 0.105, "dopants": {"Al": {"effective_coordination_number": 4.08, "oxygen_bond_angstrom": 1.782, "share_of_its_oxygens_on_Si": 0.35, "share_of_its_oxygens_on_Hf": 0.57}, "P": {"effective_coordination_number": 3.98, "oxygen_bond_angstrom": 1.544, "share_of_its_oxygens_on_Si": 0.0, "share_of_its_oxygens_on_Hf": 0.38}}, "Si_O_Si_bridges": 43, "oxygens_on_one_Si": 10, "O_O_bonds": 0}, "structure_from_the_learned_potentials": {"cell_angstrom": [10.5, 10.5, 29.0], "elements": "O O O O O O Si Si O Si Si O Si Si O O O Si O O O O O Si O Si O O O O O O Si O O Si Si Si O Si O O O O Si O O O Si O O Si Si Si O Si O O O Si O Si O O O Si O O O Si O O O Hf O Hf O O Hf O O O O O Hf Hf O O O O O O Hf O Hf O O O O Hf O O O O O O Hf Hf Hf Hf O O Hf O O O Hf Hf O O O Hf O O O Hf Hf Hf O Hf O O O Hf Hf O O Hf O O O O O Hf Al P O O Al O O Al O Al O P O O O O Al Al O O O O", "tags": "0100101101011100000011111000011001011101100101010000111000100011111111112112211222121222121121121111222111121211222221222121222221211211121121111111111111111111111111", "positions_angstrom": [[6.141, 8.973, 7.394], [10.278, 3.542, 12.245], [9.391, 1.949, 9.154], [10.166, 5.298, 6.348], [0.83, 7.691, 9.932], [6.963, 2.756, 8.507], [8.329, 3.203, 9.297], [0.54, 9.196, 13.77], [1.742, 6.793, 5.576], [4.806, 8.832, 10.476], [8.683, 5.002, 6.954], [8.597, 0.279, 11.163], [8.664, 3.679, 12.355], [6.377, 8.529, 13.753], [5.403, 3.307, 6.549], [3.148, 7.397, 7.753], [1.824, 9.548, 8.078], [3.17, 6.574, 6.348], [3.683, 3.306, 8.527], [4.172, 9.455, 9.144], [6.394, 9.091, 10.773], [8.004, 2.797, 13.565], [9.004, 7.339, 11.336], [3.453, 3.446, 10.168], [4.581, 7.222, 10.406], [0.199, 6.823, 6.099], [8.494, 9.266, 6.67], [4.538, 7.1, 5.62], [6.724, 8.22, 5.099], [3.744, 1.953, 10.693], [1.952, 4.312, 13.477], [7.877, 6.436, 6.733], [0.592, 8.653, 8.664], [2.004, 3.907, 10.784], [10.077, 9.801, 9.148], [9.034, 0.418, 9.6], [0.146, 7.405, 11.368], [7.102, 10.327, 11.606], [7.638, 0.006, 8.909], [7.714, 6.47, 11.832], [4.83, 8.833, 13.894], [3.407, 5.007, 6.6], [8.854, 4.558, 8.528], [0.731, 5.994, 11.875], [5.357, 8.448, 6.038], [8.275, 5.21, 12.664], [4.016, 9.436, 6.38], [3.374, 4.832, 16.054], [8.147, 7.855, 5.888], [7.968, 3.675, 6.269], [6.979, 1.038, 6.561], [7.304, 10.127, 7.382], [4.429, 0.942, 11.729], [5.315, 5.8, 10.02], [6.05, 1.052, 11.529], [4.506, 4.257, 7.516], [0.11, 7.644, 7.501], [5.345, 5.358, 8.429], [6.731, 7.22, 12.887], [3.329, 9.028, 7.828], [9.567, 7.525, 5.12], [6.842, 2.643, 6.897], [8.052, 3.35, 10.88], [9.838, 10.171, 14.202], [4.029, 9.825, 11.538], [7.465, 2.434, 15.066], [4.514, 4.572, 10.722], [1.926, 10.009, 14.251], [6.834, 5.971, 10.558], [1.15, 4.433, 12.089], [0.568, 8.72, 12.235], [3.96, 1.178, 13.225], [10.419, 3.509, 23.899], [1.846, 0.647, 16.178], [0.347, 6.839, 17.11], [10.417, 10.199, 22.374], [5.167, 9.081, 22.086], [6.919, 5.292, 20.211], [5.172, 6.061, 19.536], [5.167, 6.359, 21.887], [5.168, 3.829, 22.077], [6.915, 3.51, 23.896], [0.082, 2.454, 19.199], [8.667, 9.084, 22.081], [3.336, 8.845, 18.776], [6.917, 4.948, 22.367], [10.42, 6.315, 23.839], [10.415, 1.066, 23.85], [9.047, 7.976, 19.437], [1.666, 9.079, 22.082], [10.381, 5.253, 20.275], [4.697, 7.938, 19.761], [1.666, 7.607, 23.471], [3.405, 10.354, 20.207], [3.288, 3.26, 17.781], [8.668, 3.834, 22.085], [1.847, 9.105, 17.084], [10.466, 0.355, 16.961], [1.901, 4.492, 18.307], [7.363, 9.202, 18.689], [5.175, 1.108, 21.89], [8.667, 6.362, 21.884], [3.414, 8.755, 23.901], [4.844, 10.024, 18.082], [1.578, 7.817, 19.26], [7.523, 2.756, 18.617], [4.983, 0.983, 19.631], [1.667, 2.36, 23.475], [9.12, 1.742, 18.124], [5.166, 7.608, 23.474], [8.621, 6.23, 15.836], [8.906, 10.489, 19.007], [10.419, 4.946, 22.368], [3.418, 6.313, 23.843], [1.672, 6.356, 21.885], [10.415, 8.757, 23.898], [3.417, 10.194, 22.373], [8.661, 6.068, 19.657], [6.916, 6.316, 23.842], [6.918, 8.758, 23.899], [8.668, 1.114, 21.89], [1.64, 1.497, 19.858], [1.669, 3.827, 22.081], [5.058, 4.467, 18.154], [3.418, 3.507, 23.898], [3.418, 4.945, 22.368], [8.666, 7.612, 23.469], [5.169, 2.362, 23.472], [3.42, 1.065, 23.842], [10.465, 9.141, 18.385], [1.663, 1.107, 21.892], [7.074, 8.46, 15.247], [3.543, 2.512, 19.752], [6.917, 10.2, 22.374], [8.449, 10.201, 15.624], [0.713, 10.254, 19.868], [7.044, 0.009, 17.21], [8.668, 2.361, 23.476], [2.459, 1.213, 17.983], [5.131, 1.993, 17.602], [6.922, 1.067, 23.85], [6.569, 10.304, 20.176], [3.472, 5.305, 20.282], [1.668, 5.896, 19.688], [1.82, 4.192, 15.169], [9.844, 5.721, 16.607], [6.776, 3.626, 15.899], [5.441, 6.359, 15.852], [3.738, 10.172, 14.054], [3.872, 0.212, 15.745], [3.798, 6.772, 17.733], [7.094, 7.013, 16.331], [3.031, 7.141, 15.433], [1.482, 7.72, 16.022], [8.886, 8.815, 17.006], [3.98, 6.273, 16.266], [9.269, 5.11, 17.895], [2.108, 2.651, 15.96], [0.48, 7.87, 14.665], [0.219, 4.802, 15.746], [6.309, 3.375, 17.564], [5.429, 0.533, 16.561], [6.874, 7.141, 18.117], [6.535, 1.068, 15.089], [7.247, 9.773, 13.133], [8.732, 1.848, 15.974]]}, "structure_after_r2SCAN": {"cell_angstrom": [10.5, 10.5, 29.0], "elements": "O O O O O O Si Si O Si Si O Si Si O O O Si O O O O O Si O Si O O O O O O Si O O Si Si Si O Si O O O O Si O O O Si O O Si Si Si O Si O O O Si O Si O O O Si O O O Si O O O Hf O Hf O O Hf O O O O O Hf Hf O O O O O O Hf O Hf O O O O Hf O O O O O O Hf Hf Hf Hf O O Hf O O O Hf Hf O O O Hf O O O Hf Hf Hf O Hf O O O Hf Hf O O Hf O O O O O Hf Al P O O Al O O Al O Al O P O O O O Al Al O O O O", "tags": "0100101101011100000011111000011001011101100101010000111000100011111111112112211222121222121121121111222111121211222221222121222221211211121121111111111111111111111111", "positions_angstrom": [[6.141, 8.973, 7.394], [10.365, 3.439, 12.212], [9.391, 1.949, 9.154], [10.166, 5.298, 6.348], [0.852, 7.645, 9.893], [6.963, 2.756, 8.507], [8.333, 3.197, 9.298], [0.761, 9.014, 13.753], [1.742, 6.793, 5.576], [4.858, 8.809, 10.452], [8.683, 5.002, 6.954], [8.655, 0.241, 11.155], [8.755, 3.544, 12.361], [6.556, 8.382, 13.747], [5.403, 3.307, 6.549], [3.148, 7.397, 7.753], [1.824, 9.548, 8.078], [3.17, 6.574, 6.348], [3.683, 3.306, 8.527], [4.172, 9.455, 9.144], [6.452, 9.049, 10.73], [8.194, 2.601, 13.57], [9.099, 7.187, 11.339], [3.52, 3.393, 10.17], [4.645, 7.198, 10.387], [0.199, 6.823, 6.099], [8.494, 9.266, 6.67], [4.538, 7.1, 5.62], [6.724, 8.22, 5.099], [3.877, 1.914, 10.702], [2.084, 4.149, 13.437], [7.877, 6.436, 6.733], [0.592, 8.653, 8.664], [2.057, 3.789, 10.757], [10.077, 9.801, 9.148], [9.041, 0.418, 9.593], [0.238, 7.281, 11.342], [7.185, 10.236, 11.611], [7.638, 0.006, 8.909], [7.804, 6.32, 11.822], [5.02, 8.722, 13.894], [3.407, 5.007, 6.6], [8.854, 4.558, 8.528], [0.852, 5.879, 11.836], [5.357, 8.448, 6.038], [8.342, 5.067, 12.682], [4.016, 9.436, 6.38], [3.661, 4.552, 16.01], [8.147, 7.855, 5.888], [7.968, 3.675, 6.269], [6.979, 1.038, 6.561], [7.304, 10.127, 7.382], [4.532, 0.903, 11.755], [5.359, 5.765, 10.025], [6.152, 0.977, 11.587], [4.506, 4.257, 7.516], [0.11, 7.644, 7.501], [5.345, 5.358, 8.429], [6.829, 7.076, 12.862], [3.329, 9.028, 7.828], [9.567, 7.525, 5.12], [6.842, 2.643, 6.897], [8.087, 3.282, 10.89], [10.036, 9.959, 14.176], [4.115, 9.785, 11.557], [7.708, 2.192, 15.08], [4.553, 4.54, 10.724], [2.139, 9.842, 14.21], [6.893, 5.877, 10.547], [1.243, 4.316, 12.078], [0.717, 8.564, 12.216], [4.087, 1.115, 13.262], [10.742, 3.174, 23.889], [2.077, 0.414, 16.173], [0.616, 6.602, 17.042], [10.74, 9.865, 22.363], [5.491, 8.746, 22.076], [7.23, 4.996, 20.191], [5.483, 5.773, 19.513], [5.49, 6.024, 21.877], [5.491, 3.495, 22.067], [7.239, 3.175, 23.886], [0.364, 2.114, 19.24], [8.99, 8.75, 22.07], [3.607, 8.566, 18.773], [7.24, 4.613, 22.357], [10.743, 5.981, 23.828], [10.738, 0.731, 23.84], [9.343, 7.642, 19.411], [1.99, 8.745, 22.072], [10.706, 4.928, 20.266], [4.958, 7.642, 19.747], [1.99, 7.272, 23.46], [3.717, 10.063, 20.203], [3.581, 2.978, 17.745], [8.991, 3.5, 22.074], [2.125, 8.844, 17.056], [10.683, 0.055, 16.93], [2.19, 4.184, 18.297], [7.652, 8.893, 18.66], [5.498, 0.774, 21.879], [8.99, 6.027, 21.874], [3.738, 8.421, 23.891], [5.088, 9.751, 18.048], [1.869, 7.478, 19.214], [7.803, 2.445, 18.65], [5.3, 0.69, 19.626], [1.99, 2.026, 23.465], [9.403, 1.431, 18.157], [5.49, 7.274, 23.463], [8.886, 5.973, 15.795], [9.208, 10.162, 19.011], [10.743, 4.611, 22.357], [3.741, 5.978, 23.832], [1.995, 6.022, 21.874], [10.739, 8.422, 23.887], [3.74, 9.859, 22.362], [8.99, 5.742, 19.667], [7.24, 5.981, 23.831], [7.241, 8.423, 23.889], [8.992, 0.78, 21.879], [1.963, 1.19, 19.856], [1.992, 3.493, 22.07], [5.347, 4.185, 18.147], [3.742, 3.172, 23.888], [3.742, 4.611, 22.358], [8.99, 7.277, 23.459], [5.492, 2.027, 23.461], [3.743, 0.73, 23.832], [10.743, 8.815, 18.361], [1.987, 0.773, 21.882], [7.302, 8.239, 15.212], [3.849, 2.206, 19.735], [7.241, 9.865, 22.364], [8.719, 9.95, 15.654], [1.074, 9.923, 19.794], [7.309, -0.252, 17.226], [8.991, 2.027, 23.466], [2.711, 0.965, 17.953], [5.422, 1.721, 17.605], [7.245, 0.732, 23.84], [6.86, 9.972, 20.16], [3.796, 4.994, 20.273], [1.992, 5.578, 19.684], [2.082, 3.947, 15.133], [10.113, 5.477, 16.567], [7.051, 3.378, 15.938], [5.715, 6.102, 15.801], [3.937, 10.062, 14.03], [4.103, 0.024, 15.739], [4.082, 6.482, 17.691], [7.363, 6.772, 16.286], [3.303, 6.859, 15.388], [1.776, 7.477, 15.974], [9.115, 8.506, 16.987], [4.259, 5.997, 16.226], [9.561, 4.86, 17.862], [2.348, 2.404, 15.92], [0.755, 7.687, 14.641], [0.484, 4.545, 15.723], [6.604, 3.092, 17.594], [5.682, 0.273, 16.557], [7.114, 6.862, 18.071], [6.772, 0.829, 15.104], [7.41, 9.609, 13.091], [8.981, 1.595, 15.976]]}, "run_times": ["melt and quench of 2 cells with the learned potential PET-MAD, 64 runs (166 atoms): 2,057 to 5,194 s each on 4 vCPUs (AMD EPYC, Intel Xeon).", "r²SCAN relaxation, 127 runs (166 atoms): 99 to 726 s each on 16 vCPUs (AMD EPYC, Intel Xeon).", "HSE06 single point, 4 runs (166 atoms): 439 to 823 s each on 16 vCPUs (AMD EPYC, Intel Xeon)."]}